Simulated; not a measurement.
{"formula": "SrSc2S4", "space_group": "Pnma", "property": "dielectric response", "method": {"name": "r²SCAN perturbation theory, at 0 K", "program": "dft"}, "notes": ["The indices and the reflectance, at normal incidence, hold well below the gap and above the vibrations, and the polarisability is by Clausius and Mossotti's relation. A single permittivity is a mean over directions, and the single index and the reflectance follow from the mean electronic permittivity. The principal indices are listed lowest first, and the birefringence is their spread.", "Tensors have x along a and y in the plane of a and b, and a Born tensor is that of the atom at its site's listed position, with a row for each direction of the field. An element's sites are numbered in the structure's order.", "The listed frequencies are harmonic, at Γ and transverse, with each degenerate set given once. Stability away from Γ wasn't calculated.", "The remaining notes are on the crystal's structure and ground state.", "The gap in r²SCAN is typically 20 to 30% too narrow, by our tests."], "caution": "Some of these results are doubtful; see the notes after them.", "structure": {"cell": {"a": 11.692, "b": 3.793, "c": 13.707}, "sites": [["Sr", "4c", 0.2392, 0.25, 0.1661], ["Sc", "4c", 0.0598, 0.25, 0.3903], ["Sc", "4c", 0.0811, 0.25, 0.9014], ["S", "4c", 0.0863, 0.25, 0.5747], ["S", "4c", 0.2964, 0.25, 0.8398], ["S", "4c", 0.3777, 0.25, 0.5269], ["S", "4c", 0.4721, 0.25, 0.2844]], "relaxed_in": "r²SCAN", "starting_structure": "a measured one from the Crystallography Open Database"}, "values": {"static_permittivity": 16.8, "electronic_permittivity": 6.46, "ionic_permittivity": 10.4, "refractive_index": 2.54, "principal_refractive_indices": [2.471, 2.56, 2.594], "birefringence": 0.123, "reflectance_below_the_gap": 0.19, "electronic_polarisability_Å3_per_formula_unit": 23.4, "static_permittivity_tensor": [[15.1, 0, 0], [0, 18.8, 0], [0, 0, 16.6]], "electronic_permittivity_tensor": [[6.11, 0, 0], [0, 6.73, 0], [0, 0, 6.55]], "born_charges_e": [{"site": "Sr", "mean": 2.62, "tensor": [[2.88, 0, -0.03], [0, 2.28, 0], [0.14, 0, 2.72]]}, {"site": "Sc1", "mean": 3.9, "tensor": [[3.13, 0, -0.23], [0, 4.29, 0], [-0.03, 0, 4.29]]}, {"site": "Sc2", "mean": 3.84, "tensor": [[3.44, 0, -0.53], [0, 4.51, 0], [-0.35, 0, 3.56]]}, {"site": "S1", "mean": -2.52, "tensor": [[-2.21, 0, -0.06], [0, -2.8, 0], [0.03, 0, -2.55]]}, {"site": "S2", "mean": -2.65, "tensor": [[-3.18, 0, -0.1], [0, -2.82, 0], [-0.1, 0, -1.95]]}, {"site": "S3", "mean": -2.53, "tensor": [[-2.13, 0, 0.06], [0, -2.84, 0], [-0.06, 0, -2.62]]}, {"site": "S4", "mean": -2.68, "tensor": [[-1.94, 0, 0.55], [0, -2.63, 0], [0.67, 0, -3.46]]}], "infrared_active_frequencies_cm-1": [72, 77, 88, 101, 108, 114, 134, 143, 152, 153, 164, 179, 180, 188, 211, 213, 218, 219, 229, 242, 249, 257, 269, 272, 278, 284, 317, 330, 335, 345, 366, 374], "permittivity_that_each_adds": [0.0, 0.0, 0.06, 0.03, 0.02, 0.0, 0.64, 0.63, 0.38, 0.05, 0.11, 0.42, 0.14, 0.02, 0.67, 0.07, 0.74, 0.86, 2.02, 0.44, 0.49, 0.18, 0.17, 0.83, 0.61, 0.76, 0.0, 0.0, 0.0, 0.0, 0.04, 0.0], "other_optical_frequencies_cm-1": [70, 75, 81, 84, 90, 93, 97, 104, 111, 111, 114, 115, 123, 126, 130, 155, 169, 178, 180, 188, 191, 208, 212, 213, 214, 222, 224, 227, 228, 232, 232, 236, 239, 240, 241, 245, 246, 248, 248, 262, 266, 293, 297, 301, 321, 329, 342, 358, 372], "highest_polar_longitudinal_frequency_cm-1": 397}, "ground_state": {"method": "r²SCAN", "program": "dft", "energy_above_hull_meV_per_atom": 0, "magnetic_order": "none"}, "notes_on_the_results": {"notes": ["The k-mesh may be coarse for the vibrations. It wasn't refined further, since a small error in their forces would change the static permittivity by under 4%.", "Of the 10.4 that the ions add to the mean permittivity, 2.02 comes from the vibration at 229 cm⁻¹ (kinetic energy 76% S and 21% Sc), 0.86 from that at 219 cm⁻¹ (77% S and 23% Sc) and 0.83 from that at 272 cm⁻¹ (72% S and 28% Sc). The lowest vibration that adds 0.1 or more is at 134 cm⁻¹ (57% Sr, 26% S and 17% Sc), and adds 0.64. The polar vibrations' mean frequency, weighted by what each adds and taken over inverse squares, is 204 cm⁻¹.", "The lowest optical vibration's kinetic energy is 43% Sr, 32% S and 26% Sc, and the highest one's 51% S and 49% Sc.", "The structure's symmetry forbids piezoelectricity."], "on_the_method": {"known_error": "In our tests against measurements, in r²SCAN, electronic permittivities over 5, in transition metals' compounds, were typically 16% too high (12 crystals), and static ones under 20 in those compounds were 13% off (10, mostly measured at room temperature)."}}, "run_times": {"this_property": ["r²SCAN DFPT Γ-point phonons, permittivity and Born charges with their ground state (28 atoms, 24 k-points, further k-points of its own for the field's response): 2.6 min on 16 vCPUs (AMD EPYC)."]}}